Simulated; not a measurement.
{"formula": "V2FeGe", "space_group": "P2_1/m", "property": "plasma frequency and Fermi velocity", "method": {"name": "r²SCAN", "program": "The DFT code and BoltzTraP2 26.3.1", "known_error": "In our tests on 28 metals, its plasma frequencies missed the measured ones by 13% in the median and were mostly too high, most of all in the magnets Fe and FeSn, at 1.7 and 2.6 times the measured."}, "notes": ["BoltzTraP2 interpolated the bands from 1524 irreducible k-points. The sums over the Fermi surface are at 300 K, without spin–orbit coupling. The plasma frequency is Drude's, unscreened. All electrons are taken to have one mean free path λ, which isn't calculated. Correlations that make electrons heavier are left out.", "These are the figures of the magnetic order that is given, and can change much with that order.", "The remaining notes are on the crystal's structure and ground state.", "r²SCAN puts the magnetic metals Cr, Fe and Co too low in energy beside many of their compounds, so one that has been made can seem unstable, most of all where that element is among its competing phases.", "r²SCAN can give a metal moments that are too large, or that the real one lacks, and can choose the wrong order."], "structure": {"cell": {"a": 5.133, "b": 4.252, "c": 5.261, "beta": 115.26}, "sites": [["V", "2e", 0.1393, 0.25, 0.3705], ["V", "2e", 0.158, 0.25, 0.8677], ["Fe", "2e", 0.665, 0.25, 0.3499], ["Ge", "2e", 0.6487, 0.25, 0.8322]], "relaxed_in": "r²SCAN", "starting_structure": "a calculated one from the Alexandria database"}, "values": {"plasma_frequency_eV": 2.77, "rms_fermi_velocity_1e5_m_per_s": 2.76, "resistivity_times_mean_free_path_1e-16_ohm_m2": 19.3, "lowest_plasma_frequency_eV": 2.47, "highest_plasma_frequency_eV": 3.06, "resistivity_times_mean_free_path_along_best_axis_1e-16_ohm_m2": 16.3, "resistivity_times_mean_free_path_along_worst_axis_1e-16_ohm_m2": 23.3, "spin_polarisation_of_current_percent": 15}, "ground_state": {"method": "r²SCAN", "program": "dft", "energy_above_hull_meV_per_atom": 69, "magnetic_order": "ferrimagnetic"}, "notes_on_the_results": {"notes": ["The plasma frequency is 3.06 eV along b, 2.75 at 10° from a and 2.47 at 10° from the normal to the ab plane, with a root mean square of 2.77.", "The resistivity times λ is 16.3 × 10⁻¹⁶ Ω m² along b, 19.6 at 14° from a and 23.3 at 14° from the normal to the ab plane, with a harmonic mean of 19.3.", "The mean plasma frequency is 2.10 eV for the majority spin and 1.81 eV for the minority spin, which add in squares. In these sums the two spins have 0.22 and 0.28 states per eV and atom, with root-mean-square velocities of 3.16 and 2.39 × 10⁵ m/s. With one relaxation time, the current's spin polarisation is 15%, in favour of the majority spin."]}, "run_times": {"this_property": ["r²SCAN single point with band energies, 6 runs (8 atoms, 840 k-points, spin-polarised): from 20 s (bands at 224 k-points) to 73 s (bands at 762 k-points) on 16 vCPUs, summing to 5.1 min.", "BoltzTraP2, band interpolation and Boltzmann transport, 3 runs (8 atoms): from 9 s (10 bands, 224 irreducible k-points) to 12 s (11 bands, 1,524 irreducible k-points) on 4 vCPUs (Intel Xeon), summing to 31 s.", "Together these used 83 vCPU-minutes."]}}